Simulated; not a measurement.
{"material": "amorphous Zn₇₅Sn₁₆Zr₉ oxide", "family": "amorphous oxide semiconductors", "design": {"base": "Zn", "second": "Sn", "second_percent": 16, "third": "Zr", "third_percent": 9, "fourth": null, "fourth_percent": 0}, "nominal_atomic_percent": {"O": 55.56, "Sn": 7.11, "Zn": 33.33, "Zr": 4.0}, "method": "One cell of this glass, which learned potentials quenched from the melt and DFT then relaxed. One cell's values scatter about the glass's. Springs kept the hot anions from pairing. So fast a quench leaves more disorder than a real glass has, and the composition may really crystallise or unmix. VASP then calculated the cells in r²SCAN+rVV10 at one k-point, without spin. A cell counts as relaxed if no force is over 0.15 eV/Å. A learned potential proposes how the ions follow a strain or a field, and directions in which it slides are pinned. That can leave one cell's modulus a fifth too high. The moduli are Voigt's averages, an upper bound. Neighbours are counted within 1.32 times the cation's usual distance to its three nearest anions, and their means are over the cations. The mean bond length averages each kind of bond's median. The formation energy is from the elements' crystals and molecules, whose runs had their own cutoff and k-meshes, with no correction. The electrons' responses are plain r²SCAN's. The spectrum is of independent electrons on a finer mesh, with the empty bands raised by HSE06's shift. Tauc's line is fitted where α is 30,000 to 200,000 per cm, and no gap is given where it ends well below the cells' lowest transitions. The index is at 633 nm, from ε∞ in a finite field, with that spectrum's dispersion.", "check_against_measurements": {"summary": "Against measurements on dense films and bulk glasses of oxides and oxynitrides, this method's mean error, and its root-mean-square error in a change, were: density 1% low and 5% (45 cases); Young's modulus 18% low and 21% (29 cases); index 1% high and 3% (34 cases); dielectric constant κ 3% low and 37% (76 cases); Tauc gap 13% low and 23% (31 cases, and 1 with no value). Over amorphous materials of all sorts, they were 1% high and 2% for 50 bond lengths, and 1% high and 13% for 53 coordination numbers. No formation energy or thermal conductivity was compared.", "properties": {"density": {"bar": "met", "least_change_taken_as_resolved": "12%"}, "Young's modulus": {"bar": "missed, with an error in a change of 21% (23% among films), against a bar of 11% and 64% for predicting no change", "least_change_taken_as_resolved": "26%"}, "refractive index": {"bar": "missed, with an error in a change of 4.1% among films, against a bar of 3.5% and 19% for predicting no change", "least_change_taken_as_resolved": "7%"}, "dielectric constant κ": {"bar": "missed, with an error in a change of 37% (45% among films), against a bar of 15% and 90% for predicting no change", "least_change_taken_as_resolved": "57%"}, "mean bond length": {"bar": "missed, with an error in a change of 2.7% among films, against a bar of 2% and 22% for predicting no change", "least_change_taken_as_resolved": "4%"}, "mean coordination number": {"bar": "missed, with an error in a change of 13% (15% among films), against a bar of 10% and 69% for predicting no change", "least_change_taken_as_resolved": "17%"}}}, "atoms_in_the_cell": {"O": 55, "Sn": 7, "Zn": 33, "Zr": 4}, "density_g_per_cm3": 5.899, "youngs_modulus_gpa": 102.559, "mean_coordination": 4.795, "mean_bond_length_angstrom": 2.026, "formation_energy_ev_per_atom": -1.859, "bulk_modulus_gpa": 100.239, "shear_modulus_gpa": 38.571, "failures": [], "structure_from_the_learned_potential": {"cubic_cell_side_angstrom": 10.619, "positions_angstrom": {"O": [[3.047, 7.328, 5.955], [5.657, 8.343, 6.465], [1.359, 3.715, 9.488], [1.721, 1.311, 7.502], [4.174, 0.637, 8.922], [4.199, 5.847, 0.608], [7.12, 3.451, 4.668], [2.456, 8.398, 0.771], [2.084, 1.689, 4.366], [0.592, 6.631, 3.845], [5.228, 8.032, 9.627], [4.245, 4.23, 3.685], [8.181, 6.508, 4.298], [9.267, 5.13, 1.614], [7.379, 2.232, 2.044], [8.006, 5.886, 7.228], [8.361, 7.978, 9.651], [2.45, 6.41, 8.475], [7.907, 9.643, 3.36], [4.071, 10.217, 6.111], [1.509, 5.703, 0.789], [9.836, 3.596, 4.49], [6.572, 1.801, 9.891], [0.725, 0.667, 10.015], [0.119, 8.676, 8.439], [5.322, 5.53, 6.48], [9.282, 3.075, 10.275], [10.474, 0.84, 2.323], [7.072, 7.514, 1.158], [5.245, 1.331, 3.571], [4.398, 2.531, 6.246], [9.915, 3.481, 7.278], [4.615, 3.057, 1.086], [7.221, 3.083, 7.531], [8.493, 10.295, 0.4], [1.55, 3.192, 1.412], [6.705, 9.924, 8.594], [6.995, 4.882, 9.865], [10.242, 8.108, 1.609], [6.574, 4.952, 2.34], [8.64, 8.331, 6.224], [2.951, 8.98, 8.468], [9.903, 5.731, 9.44], [3.129, 6.945, 3.192], [9.662, 0.916, 5.285], [0.233, 6.482, 6.758], [7.16, 0.827, 6.069], [1.087, 9.42, 5.962], [5.648, 7.324, 4.036], [2.214, 4.592, 5.993], [9.329, 0.763, 8.148], [3.168, 0.698, 1.143], [3.574, 9.672, 3.427], [5.674, 10.143, 1.104], [4.003, 3.855, 8.914]], "Sn": [[0.088, 4.266, 0.47], [1.665, 7.987, 7.273], [6.875, 9.114, 10.454], [4.195, 8.486, 4.825], [5.776, 3.191, 2.911], [1.411, 7.266, 2.067], [4.861, 9.473, 7.995]], "Zn": [[2.255, 0.401, 5.829], [1.284, 1.243, 1.139], [6.723, 0.371, 2.585], [0.285, 4.46, 5.877], [4.867, 1.22, 0.135], [5.963, 6.314, 10.559], [5.344, 0.996, 5.511], [7.299, 7.781, 3.032], [8.515, 4.349, 8.583], [0.897, 5.225, 8.396], [10.443, 10.547, 6.849], [2.269, 6.014, 4.66], [3.323, 0.986, 3.05], [9.895, 10.061, 9.631], [8.214, 1.597, 0.352], [8.223, 10.022, 5.272], [9.013, 6.922, 0.661], [4.745, 5.94, 2.699], [3.829, 9.467, 1.494], [7.372, 1.074, 8.201], [2.278, 0.072, 9.164], [3.409, 2.237, 7.907], [5.893, 3.449, 9.161], [3.633, 5.335, 7.34], [9.549, 9.845, 2.126], [9.884, 7.322, 4.986], [7.672, 4.115, 0.885], [8.499, 4.756, 3.489], [0.197, 2.155, 8.651], [5.888, 3.755, 6.189], [3.12, 3.245, 4.899], [0.139, 1.857, 3.871], [3.298, 7.355, 10.017]], "Zr": [[3.136, 4.137, 0.27], [6.793, 6.765, 5.898], [8.546, 2.52, 5.926], [9.235, 7.282, 8.051]]}}, "structure_relaxed_by_dft": {"cubic_cell_side_angstrom": 10.602, "positions_angstrom": {"O": [[3.066, 7.295, 5.935], [5.667, 8.323, 6.458], [1.337, 3.705, 9.497], [1.68, 1.264, 7.477], [4.156, 0.637, 8.903], [4.176, 5.837, 0.611], [7.13, 3.457, 4.647], [2.439, 8.384, 0.761], [2.091, 1.682, 4.336], [0.604, 6.614, 3.844], [5.228, 8.017, 9.613], [4.244, 4.235, 3.694], [8.177, 6.488, 4.292], [9.249, 5.109, 1.638], [7.386, 2.243, 2.054], [7.987, 5.906, 7.235], [8.433, 8.093, 9.618], [2.457, 6.398, 8.459], [7.894, 9.62, 3.377], [4.066, 10.183, 6.086], [1.502, 5.69, 0.809], [9.847, 3.587, 4.514], [6.562, 1.827, 9.891], [0.7, 0.65, 10.009], [0.15, 8.695, 8.381], [5.311, 5.515, 6.46], [9.266, 3.074, 10.265], [10.457, 0.841, 2.34], [7.108, 7.49, 1.118], [5.242, 1.339, 3.557], [4.382, 2.518, 6.247], [9.884, 3.488, 7.294], [4.59, 3.035, 1.106], [7.205, 3.086, 7.513], [8.459, 10.296, 0.453], [1.549, 3.179, 1.448], [6.682, 9.931, 8.585], [6.975, 4.883, 9.833], [10.226, 8.099, 1.622], [6.54, 4.966, 2.31], [8.636, 8.328, 6.207], [2.949, 8.961, 8.449], [9.86, 5.757, 9.476], [3.131, 6.955, 3.189], [9.671, 0.914, 5.311], [0.234, 6.459, 6.775], [7.146, 0.845, 6.059], [1.089, 9.373, 5.89], [5.655, 7.327, 4.006], [2.218, 4.571, 5.979], [9.3, 0.759, 8.154], [3.153, 0.682, 1.109], [3.572, 9.67, 3.403], [5.66, 10.12, 1.106], [3.971, 3.83, 8.91]], "Sn": [[0.083, 4.243, 0.511], [1.682, 7.969, 7.233], [6.87, 9.108, 10.438], [4.184, 8.462, 4.789], [5.776, 3.197, 2.903], [1.41, 7.264, 2.07], [4.853, 9.457, 7.974]], "Zn": [[2.257, 0.381, 5.782], [1.274, 1.231, 1.144], [6.722, 0.364, 2.579], [0.292, 4.462, 5.924], [4.862, 1.225, 0.127], [5.946, 6.299, 10.562], [5.332, 0.985, 5.496], [7.316, 7.754, 3.0], [8.493, 4.367, 8.569], [0.89, 5.262, 8.464], [10.492, 10.546, 6.878], [2.284, 5.978, 4.642], [3.33, 0.998, 3.011], [9.848, 10.017, 9.636], [8.21, 1.6, 0.36], [8.226, 10.025, 5.281], [9.054, 6.904, 0.602], [4.741, 5.941, 2.689], [3.827, 9.44, 1.473], [7.35, 1.093, 8.192], [2.267, 0.049, 9.187], [3.365, 2.219, 7.888], [5.872, 3.451, 9.116], [3.624, 5.301, 7.33], [9.533, 9.83, 2.155], [9.874, 7.323, 4.962], [7.652, 4.123, 0.874], [8.522, 4.739, 3.498], [0.158, 2.156, 8.67], [5.877, 3.737, 6.16], [3.118, 3.23, 4.885], [0.149, 1.862, 3.882], [3.295, 7.341, 9.997]], "Zr": [[3.119, 4.124, 0.281], [6.777, 6.749, 5.872], [8.545, 2.515, 5.919], [9.221, 7.315, 8.004]]}}, "run_times": ["melt and quench on the learned potential PET-MAD-S 1.6 (with VASP's single points, to correct its pressure), 6 runs (99 atoms): 2,848 to 5,097 s each on 16 vCPUs (AMD EPYC, Intel Xeon).", "r²SCAN+rVV10 relaxation in VASP, 6 runs (99 atoms): 825 to 14,123 s each on 16 vCPUs (AMD EPYC, Intel Xeon).", "r²SCAN response to a field in VASP, 4 runs (99 atoms): 2,365 to 3,103 s each on 16 vCPUs (AMD EPYC).", "r²SCAN+rVV10 force constants in VASP, 4 runs (99 atoms): 1,864 to 2,787 s each on 16 vCPUs (AMD EPYC, Intel Xeon).", "r²SCAN+rVV10 elastic constants in VASP, 6 runs (99 atoms): 2,603 to 11,343 s each on 16 vCPUs (AMD EPYC).", "HSE06 levels in VASP, 4 runs (99 atoms): 302 to 482 s each on 16 vCPUs (AMD EPYC).", "r²SCAN optical spectrum in VASP, 4 runs (99 atoms): 1,267 to 2,583 s each on 16 vCPUs (AMD EPYC)."]}